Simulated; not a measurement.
{"formula": "Cs2KGaAs2", "space_group": "Ibam", "property": "effective masses", "method": {"name": "r²SCAN+rVV10 without spin–orbit coupling or phonons, as the bare bands' conductivity masses, averaged over each edge's carriers at 300 K", "program": "The DFT code and BoltzTraP2 26.3.1", "known_error": "In our tests against HSE06 with spin–orbit coupling, r²SCAN's mean masses were 8% off for the electrons of 12 semiconductors and 13% off for the holes of nine, which were mostly too light."}, "notes": ["A carrier's mass is the harmonic mean over directions.", "The distance to the next band is the least at one k-point, among the states within 0.1 eV of the edge.", "Coordinates of k are in the reciprocal axes of the conventional cell.", "The remaining notes are on the crystal's structure and ground state.", "The gap in r²SCAN+rVV10 is typically 20 to 30% too narrow, by our tests."], "structure": {"cell": {"a": 7.59, "b": 15.682, "c": 6.826}, "sites": [["Cs", "8j", 0.2436, 0.3261, 0], ["K", "4a", 0, 0, 0.25], ["Ga", "4b", 0.5, 0, 0.25], ["As", "8j", 0.1796, 0.585, 0]], "relaxed_in": "r²SCAN+rVV10", "starting_structure": "a calculated one from the Alexandria database"}, "values": {"electron_mass_mₑ": 0.19, "electron_masses_by_direction_mₑ": {"along a": 0.17, "along c": 0.19, "along b": 0.23}, "electron_density_of_states_mass_mₑ": 0.19, "effective_density_of_conduction_states_at_300_K_per_cm3": 2e+18, "conduction_bottom_at": "Γ", "distance_to_the_next_conduction_band_eV": 0.44, "hole_mass_mₑ": 1.2, "hole_masses_by_direction_mₑ": {"along c": 0.9, "along a": 1.1, "along b": 2.2}, "hole_density_of_states_mass_mₑ": 2.4, "effective_density_of_valence_states_at_300_K_per_cm3": 9.6e+19, "valence_top_at": "near k = (0, 0.5, 0)", "distance_to_the_next_valence_band_eV": 0.06}, "ground_state": {"method": "r²SCAN+rVV10", "program": "dft", "energy_above_hull_meV_per_atom": 0, "magnetic_order": "none"}, "run_times": {"this_property": ["r²SCAN+rVV10 single point with band energies, 6 runs (12 atoms, 32 k-points): from 9 s (bands at 30 k-points) to 45 s (bands at 146 k-points) on 16 vCPUs (Intel Xeon), summing to 2.9 min.", "BoltzTraP2, band interpolation and Boltzmann transport (12 atoms, 5 bands, 576 irreducible k-points): 9 s on 4 vCPUs (Intel Xeon).", "Together these used 47 vCPU-minutes."]}}